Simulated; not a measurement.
{"material": "Sc₃Si₅ on InP(001)", "family": "semiconductors under one contact", "design": {"semiconductor": "InP", "face": "(001)", "contact": "Sc3Si5"}, "name": "Sc₃Si₅ on InP(001)", "semiconductor": "InP", "semiconductor_face": "(001)", "contact": "Sc3Si5", "contact_structure": "AlB₂ type with ordered vacancies", "contact_space_group": "P-62m", "spin": "none, so any magnetic order is left out", "terminating_element": null, "segregated_element": null, "method": "Periodic cells of alternating semiconductor and contact, each with two interfaces and its own orientation of the contact, which takes the strain. The learned potential PET-MAD chose each cell's endings and arrangement. Our DFT code then relaxed all but the semiconductor's middle in r²SCAN (PAW, 480 eV). A barrier joins r²SCAN's Fermi level to the bulk's HSE06 band edges through the electrostatic potential in that middle, with spin–orbit coupling in the valence edge. It and the interface energy are means of the cell's two interfaces. The interface energy is against the bulk semiconductor and the strained contact, whose strain energy is the learned potential's, at the chemical potentials given, which are in the middle of any range that is left free, and against the pure element for any added atoms. That with no reservoir has each cell at the potentials that favour it least, of those that the two crystals allow. A relaxation has settled once its forces are under 0.12 eV/Å and the next step promises under 0.03 eV, or once they are under 0.35 eV/Å and two steps have gained under 0.03 eV.", "check_against_measurements": {"summary": "The calculated electron barriers were compared with 84 published values, for cleanly laid metals and a few silicides on 16 semiconductors, and their difference between two semiconductors under one contact was 0.42 eV off (root mean square), or 0.38 eV without two partly finished cases. Diamond, SiC, GaN and ZnO were then set aside, as their barriers had been 0.6 to 1.2 eV off in separate checks of changing the contact, and on the other eleven it was 0.30 eV off, against 0.58 eV for predicting none, with barriers that were 0.16 eV too low on average, and nearly 0.4 eV on ZnS, ZnTe and CdTe. The difference between two contacts on one III–V crystal was worse than predicting none, and so was that between two nitrides or other such compounds on Si or Ge. On Ge, counting a later comparison, six of the seven contacts that were calculated under 0.35 eV measure 0.49 to 0.60. The ordered alloys, InAs, GaSb, AlSb, AlP, BP, BAs, BeTe, CdSe, the polar faces of CdS, compound contacts on any of these but Si and Ge, hole barriers, interface energies and the effect of changing the face are unchecked.", "properties": {"electron barrier": {"bar": "missed, with an error in a change of 0.42 eV, against a bar of 0.40 and 1.50 for predicting no change, once two partly finished cases are counted", "least_change_taken_as_resolved": "0.45 eV"}}, "failed": {"a barrier's change between two contacts on one III–V crystal": "an error in a change of 0.22 eV, against a bar of 0.40 and 0.17 for predicting no change", "a barrier's change between two nitrides or other such compounds on Si or Ge": "an error in a change of 0.36 eV, against a bar of 0.40 and 0.26 for predicting no change"}}, "notes": ["with one cell, the barrier is that of the arrangement found, and another search could give a different one", "every interface is clean and at 0 K; the search lets the outer 3 to 4 Å of each crystal mix, which for a reactive metal can take up most or all of the contact, as that may be only 11 Å thick", "the search is short and can miss the lowest arrangement, and the barriers have no image lowering or band bending", "the k-mesh is shifted to leave out the zone's centre, so states at a band's very edge aren't sampled; a negative barrier means that the Fermi level lies in the band, and its size is rough", "VASP supplied the band edges' small steps from the k-mesh to the true extrema, and the spin–orbit shift"], "caution": "Some of these results are doubtful; see the notes after them.", "electron_barrier_eV": -0.12, "hole_barrier_eV": 1.45, "hse06_band_gap_eV": 1.34, "interface_energy_J_per_m2": 0.13, "interface_energy_with_no_reservoir_J_per_m2": 0.88, "values_are": "means over the cells", "cells_without_a_result": 0, "barrier_standard_error_eV": 0.14, "barrier_standard_error_is": "from the 0.14 eV by which such a contact's cells usually scatter", "chemical_potentials_against_the_elements_eV": {"In": -0.38, "P": -0.38, "Sc": -0.86, "Si": -0.51}, "cells": [{"contact_face": "(10-10)", "contact_strains_percent": [1.3, -6.3], "area_angstrom2": 69.7, "formula": "In32P37Sc24Si31", "electron_barrier_eV": -0.12, "hole_barrier_eV": 1.45, "interface_energy_J_per_m2": 0.13, "k_mesh": [4, 2, 1], "largest_force_eV_per_angstrom": 0.111, "relaxation_settled": true, "thickest_mixed_layer_angstrom": 1.0, "contact_atoms": 55, "contact_atoms_over_3.6_angstrom_from_the_semiconductors": 35, "structure_from_the_learned_potential": {"lattice_angstrom": [[4.174, 4.174, 0.0], [-8.349, 8.349, 0.0], [-1.312, 4.952, 38.855]], "species": ["Sc", "Sc", "Sc", "Si", "Si", "Si", "Si", "Si", "Si", "Sc", "Sc", "Sc", "Sc", "Sc", "Si", "Si", "P", "P", "P", "P", "In", "In", "In", "In", "P", "P", "P", "P", "In", "In", "In", "In", "P", "P", "P", "P", "In", "In", "In", "In", "P", "P", "P", "P", "In", "In", "In", "In", "P", "P", "P", "P", "In", "In", "In", "In", "P", "P", "P", "P", "In", "In", "In", "In", "P", "P", "P", "P", "In", "In", "In", "In", "P", "P", "P", "P", "In", "In", "In", "In", "P", "P", "P", "P", "Si", "Si", "Sc", "Sc", "P", "Sc", "Sc", "Si", "Si", "Si", "Si", "Si", "Si", "Sc", "Sc", "Sc", "Sc", "Sc", "Sc", "Si", "Si", "Si", "Si", "Si", "Si", "Sc", "Sc", "Sc", "Si", "Si", "Si", "Si", "Si", "Si", "Si", "Si", "Si", "Sc", "Sc", "Sc"], "cartesian_positions_angstrom": [[-1.541, 6.196, -16.129], [1.172, 3.473, -15.966], [-4.381, 8.946, -15.849], [1.118, 6.156, -15.624], [-4.534, 11.582, -15.465], [-1.714, 8.783, -15.419], [-7.119, 9.08, -15.337], [-4.194, 6.25, -15.394], [-1.392, 3.64, -15.152], [-1.09, 1.198, -13.889], [-3.731, 3.985, -13.898], [-6.33, 6.854, -13.74], [-6.091, 10.534, -13.368], [-2.498, 7.053, -13.324], [0.328, 4.109, -13.232], [-4.123, 8.955, -12.944], [-0.076, 6.126, -12.191], [-4.268, 5.653, -11.961], [0.083, 2.314, -11.794], [-4.108, 10.927, -11.749], [1.966, 6.278, -10.469], [-2.161, 6.144, -10.384], [-6.172, 6.207, -10.308], [2.128, 2.147, -10.171], [-2.121, 8.261, -8.908], [-2.108, 4.112, -8.89], [-6.198, 8.329, -8.864], [2.086, 4.284, -8.853], [4.201, 4.201, -7.388], [-0.019, 4.181, -7.382], [-0.03, 8.327, -7.402], [-4.147, 8.338, -7.341], [0.011, 2.097, -5.922], [-0.009, 6.26, -5.921], [-4.178, 6.233, -5.923], [-4.169, 10.452, -5.931], [-2.087, 10.436, -4.428], [-6.262, 10.436, -4.428], [2.087, 6.262, -4.428], [-2.087, 6.262, -4.428], [-6.262, 8.349, -2.952], [2.087, 4.174, -2.952], [-2.087, 4.174, -2.952], [-2.087, 8.349, -2.952], [0.0, 8.349, -1.476], [-4.174, 8.349, -1.476], [4.174, 4.174, -1.476], [0.0, 4.174, -1.476], [-4.174, 6.262, 0.0], [-4.174, 10.436, 0.0], [0.0, 2.087, 0.0], [0.0, 6.262, 0.0], [2.087, 6.262, 1.476], [-2.087, 6.262, 1.476], [-2.087, 10.436, 1.476], [2.087, 2.087, 1.476], [-2.087, 4.174, 2.952], [-2.087, 8.349, 2.952], [-6.262, 8.349, 2.952], [2.087, 4.174, 2.952], [4.174, 4.174, 4.428], [0.0, 4.174, 4.428], [0.0, 8.349, 4.428], [-4.174, 8.349, 4.428], [-0.041, 2.087, 5.918], [-0.003, 6.259, 5.926], [-4.155, 6.263, 5.918], [-4.153, 10.435, 5.921], [-2.056, 10.412, 7.379], [2.072, 2.095, 7.315], [2.061, 6.296, 7.413], [-2.082, 6.245, 7.398], [-6.231, 8.372, 8.818], [2.025, 4.149, 8.838], [-2.001, 8.331, 8.888], [-2.13, 4.194, 8.945], [4.162, 4.177, 10.168], [-4.123, 8.318, 10.247], [-0.017, 4.252, 10.364], [-0.005, 8.319, 10.522], [-4.023, 10.432, 11.758], [-0.3, 2.049, 11.768], [-4.166, 6.39, 11.92], [-0.028, 6.171, 12.094], [-6.236, 6.568, 12.918], [2.036, 5.963, 13.135], [4.116, 4.152, 13.389], [-2.238, 6.228, 13.858], [-1.672, 8.722, 13.861], [0.545, 3.485, 13.891], [-4.94, 8.926, 13.926], [-1.685, 4.029, 15.48], [2.814, 2.852, 15.362], [-0.046, 5.689, 15.442], [-2.901, 8.397, 15.674], [1.137, 1.25, 15.482], [-4.435, 6.755, 15.547], [2.622, 5.57, 15.93], [-0.146, 8.34, 16.046], [-2.87, 11.118, 16.019], [-2.203, 6.25, 17.485], [-4.999, 9.051, 17.479], [0.543, 3.478, 17.389], [0.496, 6.17, 17.689], [-2.245, 8.99, 17.773], [3.266, 3.414, 17.632], [-2.073, 3.607, 17.923], [-4.825, 6.419, 17.949], [0.702, 0.843, 17.904], [-0.222, 8.211, 19.48], [-3.04, 11.036, 19.448], [2.541, 5.454, 19.451], [-0.585, 5.062, 19.48], [-3.382, 7.844, 19.469], [2.143, 2.337, 19.431], [-2.07, 3.606, 20.986], [-4.857, 6.385, 20.904], [0.697, 0.853, 20.98], [0.503, 6.172, 21.274], [-2.294, 8.945, 21.298], [3.256, 3.421, 21.223], [-2.209, 6.248, 21.441], [-5.01, 9.052, 21.359], [0.557, 3.468, 21.524]]}, "structure_relaxed_in_r2scan": {"lattice_angstrom": [[4.174, 4.174, 0.0], [-8.349, 8.349, 0.0], [-1.303, 4.97, 38.814]], "species": ["Sc", "Sc", "Sc", "Si", "Si", "Si", "Si", "Si", "Si", "Sc", "Sc", "Sc", "Sc", "Sc", "Si", "Si", "P", "P", "P", "P", "In", "In", "In", "In", "P", "P", "P", "P", "In", "In", "In", "In", "P", "P", "P", "P", "In", "In", "In", "In", "P", "P", "P", "P", "In", "In", "In", "In", "P", "P", "P", "P", "In", "In", "In", "In", "P", "P", "P", "P", "In", "In", "In", "In", "P", "P", "P", "P", "In", "In", "In", "In", "P", "P", "P", "P", "In", "In", "In", "In", "P", "P", "P", "P", "Si", "Si", "Sc", "Sc", "P", "Sc", "Sc", "Si", "Si", "Si", "Si", "Si", "Si", "Sc", "Sc", "Sc", "Sc", "Sc", "Sc", "Si", "Si", "Si", "Si", "Si", "Si", "Sc", "Sc", "Sc", "Si", "Si", "Si", "Si", "Si", "Si", "Si", "Si", "Si", "Sc", "Sc", "Sc"], "cartesian_positions_angstrom": [[-1.542, 6.194, -16.152], [1.17, 3.454, -16.003], [-4.367, 8.941, -15.827], [1.105, 6.139, -15.63], [-4.54, 11.58, -15.439], [-1.711, 8.79, -15.439], [-7.095, 9.044, -15.301], [-4.186, 6.238, -15.39], [-1.39, 3.645, -15.157], [-1.072, 1.182, -13.848], [-3.715, 3.978, -13.912], [-6.373, 6.793, -13.715], [-6.107, 10.507, -13.33], [-2.473, 7.126, -13.309], [0.446, 4.119, -13.194], [-4.188, 8.882, -12.824], [-0.017, 6.112, -12.219], [-4.368, 5.618, -12.026], [0.103, 2.359, -11.753], [-4.143, 10.916, -11.73], [1.969, 6.268, -10.479], [-2.195, 6.172, -10.445], [-6.196, 6.204, -10.319], [2.134, 2.148, -10.148], [-2.117, 8.267, -8.884], [-2.12, 4.141, -8.904], [-6.197, 8.32, -8.844], [2.093, 4.29, -8.817], [4.208, 4.202, -7.386], [-0.033, 4.191, -7.402], [-0.024, 8.336, -7.413], [-4.142, 8.34, -7.343], [0.007, 2.108, -5.905], [-0.009, 6.267, -5.904], [-4.176, 6.237, -5.899], [-4.17, 10.454, -5.906], [-2.087, 10.436, -4.428], [-6.262, 10.436, -4.428], [2.087, 6.262, -4.428], [-2.087, 6.262, -4.428], [-6.262, 8.349, -2.952], [2.087, 4.174, -2.952], [-2.087, 4.174, -2.952], [-2.087, 8.349, -2.952], [0.0, 8.349, -1.476], [-4.174, 8.349, -1.476], [4.174, 4.174, -1.476], [0.0, 4.174, -1.476], [-4.174, 6.262, 0.0], [-4.174, 10.436, 0.0], [0.0, 2.087, 0.0], [0.0, 6.262, 0.0], [2.087, 6.262, 1.476], [-2.087, 6.262, 1.476], [-2.087, 10.436, 1.476], [2.087, 2.087, 1.476], [-2.087, 4.174, 2.952], [-2.087, 8.349, 2.952], [-6.262, 8.349, 2.952], [2.087, 4.174, 2.952], [4.174, 4.174, 4.428], [0.0, 4.174, 4.428], [0.0, 8.349, 4.428], [-4.174, 8.349, 4.428], [-0.032, 2.084, 5.903], [-0.002, 6.257, 5.91], [-4.152, 6.258, 5.897], [-4.152, 10.435, 5.905], [-2.051, 10.4, 7.384], [2.078, 2.08, 7.331], [2.068, 6.273, 7.422], [-2.083, 6.229, 7.404], [-6.205, 8.348, 8.805], [2.035, 4.132, 8.84], [-1.997, 8.318, 8.871], [-2.124, 4.17, 8.923], [4.189, 4.154, 10.17], [-4.106, 8.298, 10.27], [-0.018, 4.229, 10.386], [0.004, 8.277, 10.525], [-3.998, 10.421, 11.751], [-0.308, 1.999, 11.748], [-4.126, 6.335, 11.889], [-0.028, 6.148, 12.096], [-6.194, 6.593, 12.884], [2.035, 5.878, 13.091], [4.11, 4.133, 13.374], [-2.239, 6.254, 13.853], [-1.701, 8.751, 13.864], [0.508, 3.465, 13.876], [-5.006, 8.949, 13.946], [-1.707, 4.079, 15.563], [2.769, 2.895, 15.37], [-0.067, 5.709, 15.459], [-2.932, 8.422, 15.663], [1.13, 1.25, 15.482], [-4.455, 6.774, 15.592], [2.613, 5.609, 15.969], [-0.168, 8.365, 16.058], [-2.877, 11.127, 16.098], [-2.204, 6.262, 17.44], [-5.01, 9.077, 17.432], [0.539, 3.5, 17.316], [0.504, 6.202, 17.681], [-2.233, 9.007, 17.74], [3.263, 3.433, 17.635], [-2.074, 3.636, 17.995], [-4.822, 6.437, 18.026], [0.674, 0.866, 17.917], [-0.238, 8.212, 19.467], [-3.051, 11.037, 19.425], [2.509, 5.446, 19.457], [-0.547, 5.119, 19.48], [-3.332, 7.917, 19.459], [2.148, 2.38, 19.431], [-2.063, 3.622, 20.962], [-4.854, 6.397, 20.838], [0.707, 0.868, 20.938], [0.522, 6.192, 21.271], [-2.293, 8.966, 21.273], [3.271, 3.44, 21.205], [-2.188, 6.283, 21.518], [-5.005, 9.064, 21.381], [0.564, 3.492, 21.58]]}}], "notes_on_the_results": {"notes": ["in cell 1 the two interfaces together are rich in the semiconductor's anions, as the search could choose among a face's endings and add atoms; a real contact with fewer to draw on could have another barrier", "at electron barriers under 0.09 eV the Fermi level is inside r²SCAN's own conduction band, whose electrons may hold the barrier up", "the search could add or remove atoms at the chemical potentials given, as if from a reservoir, and the interface energy includes what that gained; had the two crystals been their only source, with pure elements left over, the same cells would give 0.88 J/m², or less if those elements reacted in turn"]}, "run_times": ["structure search with the learned potential PET-MAD (124 atoms): 1,417 s on 16 vCPUs (AMD EPYC).", "r²SCAN relaxation in our DFT code (124 atoms): 118 s on 16 vCPUs (AMD EPYC).", "r²SCAN single point in our DFT code (124 atoms): 163 s on 16 vCPUs (AMD EPYC)."]}